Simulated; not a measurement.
{"formula": "HfTiCAs", "space_group": "P-6m2", "property": "orbital make-up of the electronic states", "method": {"name": "r²SCAN, with Löwdin's projections of the states", "program": "our DFT code", "known_error": "In our tests on 61 crystals, our DFT code and VASP agreed within 0.05 eV on a centre and 1 point on a share nine times in ten, but another choice of orbitals often changes a share by 10 to 60% of itself, and typically moves a centre by 0.1 eV, or by 0.3 for an early metal's d and 0.7 for a metal's p."}, "notes": ["Our DFT code projects the states on free atoms' orbitals, made orthogonal by Löwdin's method, and our own script averages over energy, so counts and shares are approximate.", "A shell's centre is the mean energy of the middle 80% of its filled states, over all its element's atoms, and its marks are the means around their 10% and 90% points. Its count includes its share of the bonds, so a formally empty shell has one too.", "Energies are from the Fermi level, and states are counted down to −17 eV. A shell may have gaps between its marks, so its centre is a mean and needn't be a level. Weight in a distant band can pull a mark far out, and the centre too.", "Densities of states are of both spins, and are converged to about 5%, except beside narrow peaks and in dips. Those at the Fermi level are averaged over about 0.1 eV, so beside a steep edge they take in its tail.", "The rest of the states lies in shells that aren't named, such as most elements' outer s, or in no orbital, as between the atoms. Most metals' empty p shells aren't projected on, so their neighbours' counts and shares take in part of that weight.", "These states are calculated without spin–orbit coupling, which would split Hf 5d."], "structure": {"cell": {"a": 3.345, "c": 12.053}, "sites": [["Hf", "2g", 0, 0, 0.3417], ["Ti", "2h", "1/3", "2/3", 0.1452], ["C", "2i", "2/3", "1/3", 0.24], ["As", "1a", 0, 0, 0], ["As", "1d", "1/3", "2/3", 0.5]], "relaxed_in": "r²SCAN", "starting_structure": "a calculated one from the Open Quantum Materials Database"}, "values": {"filled_shells": {"Hf 5d": {"electrons_per_atom": 3.0, "centre_eV": null, "lower_mark_eV": null, "upper_mark_eV": -0.6}, "Ti 3d": {"electrons_per_atom": 2.8, "centre_eV": -2.48, "lower_mark_eV": null, "upper_mark_eV": -0.3}, "C 2p": {"electrons_per_atom": 3.4, "centre_eV": -3.33, "lower_mark_eV": -5.1, "upper_mark_eV": -2.2}, "As 4s": {"electrons_per_atom": 1.5, "centre_eV": -11.18, "lower_mark_eV": -12.5, "upper_mark_eV": -8.4}, "As 4p": {"electrons_per_atom": 3.7, "centre_eV": -3.21, "lower_mark_eV": -5.4, "upper_mark_eV": -0.8}}, "states_at_the_fermi_level_per_eV_per_atom": 0.63, "mean_states_per_eV_per_atom_in_ranges_from_the_fermi_level": {"−1.5 to 0 eV": 0.38, "−0.3 to 0 eV": 0.61, "0 to 0.3 eV": 0.48, "0 to 1.5 eV": 0.34}, "shares_at_the_fermi_level_percent": {"Ti 3d": 47, "Hf 5d": 30, "As 4p": 15, "C 2p": 5, "the rest": 3}, "states_at_the_fermi_level_per_eV_per_atom_of_its_element": {"Hf 5d": 0.75, "Ti 3d": 1.18, "C 2p": 0.12, "As 4s": 0.012, "As 4p": 0.37}}, "ground_state": {"method": "r²SCAN", "program": "our DFT code", "energy_above_hull_meV_per_atom": 48, "magnetic_order": "none"}, "notes_on_the_results": {"notes": ["Part of Hf 5d lies far down, among the s bands, which pull its lower mark down to −10.0 eV, and can pull its centre too, which comes out at −3.60 eV, so neither is given as a value.", "Part of Ti 3d lies far down, among the s bands, which pull its lower mark down to −6.9 eV, so that isn't given as a value.", "Within 1.5 eV of the Fermi level the density of states, per eV and atom and averaged over about 0.1 eV, is highest (0.65) at −0.05 eV. It stays above half of that from −0.58 to +0.38 eV. Within 1.5 eV of the Fermi level it is lowest (0.18) at +0.65 eV."]}, "run_times": {"this_property": ["Our DFT code, r²SCAN single point with density of states (8 atoms, 432 k-points, 3,174-point k-mesh for the density of states): 2.2 min on 4 vCPUs (Intel Xeon)."]}}